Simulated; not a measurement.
{"property": "hyperfine couplings of a paramagnetic defect, as ESR and ENDOR would see them", "host": "monoclinic ZrO₂", "formula": "ZrO2", "defect": "Cl on a site of O next to Y on a site of Zr", "symbol": "Cl_O–Y_Zr", "charge": 1, "spin_S": "1/2", "lies_on": "site 2 of O's 2 kinds (3 Zr at a mean 2.09 Å in the crystal)", "method": "Every coupling is calculated by DFT, and not measured, in the plane-wave PAW program VASP 6.6.1 (a patched build), with the tensors as in Szász, Hornos, Marsman and Gali (Phys. Rev. B 88, 075202). Each is under its method's name: the screened hybrid HSE06; DD-PBE0, an unscreened hybrid with a share of 1/ε∞ = 0.206 of exact exchange (with ε∞ from r²SCAN in our DFT code); the meta-GGA r²SCAN; or the GGA PBEsol. With less exact exchange a trapped carrier tends to spread further. The cell has 144 sites, on r²SCAN's lattice from our DFT code, with the Γ point alone, a cutoff of 400 eV and the PAW files Cl_GW, O, Y_sv and Zr_sv_GW. The starting structure and the spin came from an earlier search over sites, shapes and spins, in r²SCAN and HSE06 in our DFT code. HSE06 relaxed it at that spin, aiming at forces under 0.05 eV/Å. Each method was then made self-consistent at that one structure and spin, from HSE06's orbitals. The contact term includes VASP's perturbative term for the core's polarisation at O, which VASP finds with a GGA's potential in every method. It leaves out the frozen core's polarisation at Cl, Y and Zr. The calculation is scalar-relativistic, with no spin–orbit coupling, and so has no g shift and no orbital term. It has no vibrations either. Nuclear spins, moments and abundances are from EasySpin's table, after Stone (IAEA INDC(NDS)-0658 and 0650).", "lab_check": "For nuclei other than transition-metal guests' own, the method passed its check against 73 measured couplings of 45 centres: HSE06's median error in a coupling's size was 7%, with 65 within 30%. DD-PBE0's was 7%, r²SCAN's 10% and PBEsol's 19%. HSE06's median error in 16 measured quadrupole couplings' sizes was 8%, and 58 of 71 centres had the point group of their source's model. Signs weren't checked, and many of the measured values were read from abstracts or from others' tables. Another 8 measured centres have no finished calculation.", "known_error": "In tests in HSE06 on a few centres, the largest coupling of the atom with the most spin changed by up to 7% in a cell twice as large (5 centres, in SiC, AlN, Si₃N₄ and HfO₂), by up to 3% with a higher cutoff and finer grids (9 centres), and by under 1% when relaxed further (10). In the first two of those tests, weaker couplings changed by up to 11% and 6%. All of those were at the Γ point. For five more centres in smaller cells of InGaZnO₄, In₂O₃ and ZnO, three of them at a mean-value point, the higher cutoff and finer grids changed none by over 4%. In narrower gaps the spin reaches further, and the errors are larger: for Se⁺ in Si, in PBEsol, 512 sites on a mesh changed the nearest Si's coupling by about 20%, and a weaker one by over a factor of two. Each PAW file was tested on a few small radicals or free ions, against all-electron X2C in PySCF in the same functional, with the coupling's operator by our own code. Each isotope below has VASP's error in a for the worst test with s-like spin, and for the worst with pure p or d spin, whose a comes from polarisation alone, where there was such a test. Those errors are percentages of the all-electron HSE06 value, and a positive one lies on the side away from zero. With p or d spin, much of r²SCAN's and PBEsol's difference from HSE06 in a is this error in the core's treatment, so b and the atoms' spins compare the functionals more fairly. The field gradients weren't tested in that way. Quadrupole couplings of B, Zn, Ga, Ge and In may be somewhat off. Searching 61 defects again, with three times the random moves, found a lower state at 7 of their 183 stable charges (4%).", "definitions": "Couplings are for H = S·A·I, with the state's whole spin S, and include the sign of the isotope's magnetic moment. The isotropic part a is the contact term. The axial part b is half of the dipolar principal value of largest size, so an axial tensor has a + 2b along its axis and a − b across it. At g = 2, 28.0 MHz splits a line by 1 mT. Vzz is the electric field gradient's principal value of largest size, and η is |Vxx − Vyy|/|Vzz|. In the methods other than HSE06, b and Vzz are from the principal values whose axes lie nearest to HSE06's. An atom's spin is the net spin, in electrons, of all the space that is nearer to it than to any other atom, so a vacancy's is shared among its neighbours. The parts by angular momentum are those within its PAW sphere, which misses much of a diffuse orbital and can take in some of a neighbour's. Places are in Å from the defect's middle. They and the axes are in the Cartesian frame of the primitive cell below. A small v is a vacancy.", "notes": ["In the search this charge was never the lowest, at any Fermi level in the gap, so it would be seen only out of equilibrium, as after light or irradiation.", "A list of an atom's neighbours stops at twelve, so more can lie within its range of lengths.", "A small a of Zr is rough, and wasn't used in finding the point group. The couplings were calculated with VASP's fine grid doubled. "], "structure_in_HSE06": {"in_words": "One Cl lies 0.91 Å from a 3-fold site of O, with 8 O at 2.37 to 2.99 Å, 3 Zr at 2.47 to 3.03 Å and 1 Y at 2.74 Å. One Y lies on a 7-fold site of Zr, with 6 O at 2.17 to 2.36 Å and 1 Cl at 2.74 Å. Those two atoms are 2.74 Å apart.", "atoms_as_element_x_y_z_spin": ["Cl -0.28 0.09 -1.34 0.14", "Y 0.28 -0.09 1.34 0.00", "O -0.93 1.60 1.96 0.00", "O 1.02 -1.57 2.76 0.00", "O -1.66 -1.07 0.89 0.00", "O 1.79 1.22 0.18 0.01", "O 1.46 1.08 2.96 0.00", "O 1.47 -1.67 0.05 0.00", "O -1.12 -2.11 -1.51 0.77", "Zr -2.63 -0.49 -0.87 -0.01", "Zr 0.89 2.38 -1.48 0.02", "O 0.10 1.72 -3.46 0.00", "O 1.83 -1.49 -2.59 0.00", "O -2.93 1.03 -2.33 0.00", "O 2.34 1.07 -2.41 0.00"]}, "spin_on_all_atoms_by_element": {"HSE06": {"Cl": 0.14, "O": 0.88, "Y": 0.0, "Zr": -0.01}, "DD-PBE0": {"Cl": 0.14, "O": 0.87, "Y": 0.0, "Zr": -0.01}, "r²SCAN": {"Cl": 0.15, "O": 0.87, "Y": 0.0, "Zr": -0.01}, "PBEsol": {"Cl": 0.17, "O": 0.84, "Y": 0.0, "Zr": -0.01}}, "isotopes": {"³⁵Cl": {"I": "3/2", "γ/2π_MHz/T": 4.177, "Q_barn": -0.0817, "natural_abundance_percent": 75.78, "tests_on_radicals": {"with s-like spin": {"all_electron_a_in_HSE06_MHz": 75.1, "VASP's_error_percent": {"HSE06": 2, "r²SCAN": -10, "PBEsol": 9}}, "with pure p spin": {"all_electron_a_in_HSE06_MHz": -17.0, "VASP's_error_percent": {"HSE06": -28, "r²SCAN": 82, "PBEsol": -97}}, "VASP's_error_in_b_in_HSE06_percent": 0}}, "⁸⁹Y": {"I": "1/2", "γ/2π_MHz/T": -2.095, "natural_abundance_percent": 100.0, "tests_on_radicals": {"with pure d spin": "none", "with s-like spin": {"all_electron_a_in_HSE06_MHz": -782, "VASP's_error_percent": {"HSE06": 3, "r²SCAN": 4, "PBEsol": 3}}, "VASP's_error_in_b_in_HSE06_percent": 8}}, "¹⁷O": {"I": "5/2", "γ/2π_MHz/T": -5.774, "Q_barn": -0.0256, "natural_abundance_percent": 0.038, "tests_on_radicals": {"with s-like spin": {"all_electron_a_in_HSE06_MHz": -275, "VASP's_error_percent": {"HSE06": 3, "r²SCAN": 15, "PBEsol": 6}}, "with pure p spin": {"all_electron_a_in_HSE06_MHz": -58.8, "VASP's_error_percent": {"HSE06": 5, "r²SCAN": 69, "PBEsol": 19}}, "VASP's_error_in_b_in_HSE06_percent": 2}}, "⁹¹Zr": {"I": "5/2", "γ/2π_MHz/T": -3.975, "Q_barn": -0.176, "natural_abundance_percent": 11.22, "tests_on_radicals": {"with pure d spin": {"all_electron_a_in_HSE06_MHz": 241, "VASP's_error_percent": {"HSE06": 16, "r²SCAN": 58}}, "with s-like spin": {"all_electron_a_in_HSE06_MHz": -255, "VASP's_error_percent": {"HSE06": -12, "r²SCAN": -9, "PBEsol": -10}}, "VASP's_error_in_b_in_HSE06_percent": 0}}}, "about_the_shells": "No symmetry was imposed on the runs. The approximate point group has those of the crystal's operations that keep the nearby atoms within 0.07 Å (0.2 Å in a flexible network, if its bonds match), and the main spins and their couplings within 15%, in HSE06 or on a mesh if one was run. Spins and tensors are averaged over it, since the supercell and its k-point often have less symmetry than the defect. Where they split like nuclei by more than that, the group found is too low. A shell is the nuclei of one element that lie about as far from the defect's middle and whose principal values match within about 5% of the largest, by symmetry or by chance. Its values are their mean, and its place, neighbours and axis are those of one of them. Only the defect's own atoms, those with the most spin and the most strongly coupled are given, and none that lies nearly as close to the defect's image in the next cell. The values are for one frozen structure, whose spin can be gathered on fewer atoms than ESR finds. A real centre that hops or tunnels between like distortions shows their average, and one on another of the host's sites may differ.", "approximate_point_group": "C1", "shells": [{"nucleus": "³⁵Cl", "count": 1, "role": "the defect's own", "place_Å": "-0.28 0.09 -1.34", "from_the_nearest_atom_with_the_most_spin_Å": 2.37, "neighbours": "2 O at 2.37 to 2.70 Å, 3 Zr at 2.47 to 3.03 Å and 1 Y at 2.74 Å", "spin_on_each_atom": {"HSE06": 0.137, "DD-PBE0": 0.143, "r²SCAN": 0.147, "PBEsol": 0.166}, "spin_in_its_sphere_in_HSE06": {"s": 0.009, "p": 0.107, "d": 0.005}, "isotropic_a_MHz": {"HSE06": 67.8, "DD-PBE0": 65.5, "r²SCAN": 67.2, "PBEsol": 51.3}, "axial_b_MHz": {"HSE06": 26.4, "DD-PBE0": 27.5, "r²SCAN": 27.8, "PBEsol": 31.5}, "principal_values_in_HSE06_MHz": [121, 41.6, 41.3], "axis_of_b_in_HSE06": "0.26 0.96 0.14", "quadrupole_coupling_eQVzz/h_MHz": {"HSE06": -19.1, "DD-PBE0": -19.7, "r²SCAN": -19.2, "PBEsol": -21.8}, "η_in_HSE06": 0.96}, {"nucleus": "⁸⁹Y", "count": 1, "role": "the defect's own", "place_Å": "0.28 -0.09 1.34", "from_the_nearest_atom_with_the_most_spin_Å": 3.76, "neighbours": "6 O at 2.17 to 2.36 Å and 1 Cl at 2.74 Å", "spin_on_each_atom": {"HSE06": -0.001, "DD-PBE0": -0.001, "r²SCAN": -0.001, "PBEsol": -0.001}, "spin_in_its_sphere_in_HSE06": {"d": -0.001}, "isotropic_a_MHz": {"HSE06": 0.32, "DD-PBE0": 0.31, "r²SCAN": 0.39, "PBEsol": 0.33}, "axial_b_MHz": {"HSE06": -0.05, "DD-PBE0": -0.05, "r²SCAN": -0.05, "PBEsol": -0.07}, "principal_values_in_HSE06_MHz": [0.41, 0.34, 0.22], "axis_of_b_in_HSE06": "0.26 0.70 0.67"}, {"nucleus": "¹⁷O", "count": 1, "role": "the one with the most spin in HSE06", "place_Å": "-1.12 -2.11 -1.51", "neighbours": "3 Zr at 2.21 to 2.30 Å and 1 Cl at 2.37 Å", "spin_on_each_atom": {"HSE06": 0.769, "DD-PBE0": 0.749, "r²SCAN": 0.704, "PBEsol": 0.568}, "spin_in_its_sphere_in_HSE06": {"s": 0.012, "p": 0.637}, "isotropic_a_MHz": {"HSE06": -49.9, "DD-PBE0": -45.4, "r²SCAN": -90.6, "PBEsol": -25.5}, "core's_part_of_a_in_HSE06_MHz": 102, "axial_b_MHz": {"HSE06": -118, "DD-PBE0": -116, "r²SCAN": -110, "PBEsol": -86.4}, "principal_values_in_HSE06_MHz": [-287, 68.9, 68.2], "axis_of_b_in_HSE06": "0.44 0.88 -0.17", "quadrupole_coupling_eQVzz/h_MHz": {"HSE06": -13.0, "DD-PBE0": -12.6, "r²SCAN": -11.7, "PBEsol": -8.81}, "η_in_HSE06": 0.18}, {"nucleus": "¹⁷O", "count": 1, "place_Å": "-0.47 -4.53 -0.64", "from_the_nearest_atom_with_the_most_spin_Å": 2.65, "neighbours": "3 Zr at 2.04 to 2.18 Å", "spin_on_each_atom": {"HSE06": 0.046, "DD-PBE0": 0.051, "r²SCAN": 0.062, "PBEsol": 0.079}, "spin_in_its_sphere_in_HSE06": {"s": 0.001, "p": 0.042}, "isotropic_a_MHz": {"HSE06": -8.52, "DD-PBE0": -8.09, "r²SCAN": -11.5, "PBEsol": -5.81}, "core's_part_of_a_in_HSE06_MHz": 6.82, "axial_b_MHz": {"HSE06": -8.18, "DD-PBE0": -8.81, "r²SCAN": -10.6, "PBEsol": -12.4}, "principal_values_in_HSE06_MHz": [-24.9, -0.48, -0.2], "axis_of_b_in_HSE06": "-0.47 0.88 -0.11", "quadrupole_coupling_eQVzz/h_MHz": {"HSE06": -0.87, "DD-PBE0": -0.9, "r²SCAN": -1.02, "PBEsol": -1.22}, "η_in_HSE06": 0.53}, {"nucleus": "⁹¹Zr", "count": 1, "place_Å": "0.89 2.38 -1.48", "from_the_nearest_atom_with_the_most_spin_Å": 4.92, "neighbours": "6 O at 2.04 to 2.23 Å and 1 Cl at 2.57 Å", "spin_on_each_atom": {"HSE06": 0.015, "DD-PBE0": 0.015, "r²SCAN": 0.015, "PBEsol": 0.016}, "spin_in_its_sphere_in_HSE06": {"s": 0.001, "p": 0.002, "d": 0.005}, "isotropic_a_MHz": {"HSE06": -9.81, "DD-PBE0": -8.93, "r²SCAN": -8.45, "PBEsol": -5.01}, "axial_b_MHz": {"HSE06": -3.45, "DD-PBE0": -3.56, "r²SCAN": -3.67, "PBEsol": -3.8}, "principal_values_in_HSE06_MHz": [-16.7, -6.55, -6.16], "axis_of_b_in_HSE06": "0.50 0.86 -0.14", "quadrupole_coupling_eQVzz/h_MHz": {"HSE06": -42.4, "DD-PBE0": -42.3, "r²SCAN": -41.3, "PBEsol": -39.9}, "η_in_HSE06": 0.32}, {"nucleus": "¹⁷O", "count": 1, "place_Å": "-2.87 -4.16 -2.36", "from_the_nearest_atom_with_the_most_spin_Å": 2.82, "neighbours": "4 Zr at 2.17 to 2.28 Å", "spin_on_each_atom": {"HSE06": 0.021, "DD-PBE0": 0.022, "r²SCAN": 0.027, "PBEsol": 0.031}, "spin_in_its_sphere_in_HSE06": {"s": 0.001, "p": 0.019}, "isotropic_a_MHz": {"HSE06": -4.67, "DD-PBE0": -4.39, "r²SCAN": -5.78, "PBEsol": -3.1}, "core's_part_of_a_in_HSE06_MHz": 3.11, "axial_b_MHz": {"HSE06": -3.99, "DD-PBE0": -4.17, "r²SCAN": -4.83, "PBEsol": -5.07}, "principal_values_in_HSE06_MHz": [-12.6, -0.71, -0.65], "axis_of_b_in_HSE06": "0.54 0.74 0.39", "quadrupole_coupling_eQVzz/h_MHz": {"HSE06": -0.94, "DD-PBE0": -0.94, "r²SCAN": -0.95, "PBEsol": -0.93}, "η_in_HSE06": 0.3}, {"nucleus": "⁹¹Zr", "count": 1, "place_Å": "0.83 -3.12 -1.34", "from_the_nearest_atom_with_the_most_spin_Å": 2.21, "neighbours": "7 O at 2.04 to 2.28 Å", "spin_on_each_atom": {"HSE06": -0.012, "DD-PBE0": -0.012, "r²SCAN": -0.013, "PBEsol": -0.01}, "spin_in_its_sphere_in_HSE06": {"s": -0.001, "p": -0.001, "d": -0.009}, "isotropic_a_MHz": {"HSE06": 8.27, "DD-PBE0": 6.42, "r²SCAN": 6.41, "PBEsol": 3.72}, "axial_b_MHz": {"HSE06": 0.49, "DD-PBE0": 0.46, "r²SCAN": 0.48, "PBEsol": 0.34}, "principal_values_in_HSE06_MHz": [9.26, 8.08, 7.47], "axis_of_b_in_HSE06": "0.77 -0.59 -0.25", "quadrupole_coupling_eQVzz/h_MHz": {"HSE06": 22.8, "DD-PBE0": 22.4, "r²SCAN": 21.1, "PBEsol": 19.4}, "η_in_HSE06": 0.3}, {"nucleus": "⁹¹Zr", "count": 1, "place_Å": "-2.63 -0.49 -0.87", "from_the_nearest_atom_with_the_most_spin_Å": 2.3, "neighbours": "6 O at 2.02 to 2.30 Å and 1 Cl at 2.47 Å", "spin_on_each_atom": {"HSE06": -0.008, "DD-PBE0": -0.008, "r²SCAN": -0.008, "PBEsol": -0.006}, "spin_in_its_sphere_in_HSE06": {"s": -0.001, "d": -0.005}, "isotropic_a_MHz": {"HSE06": 7.86, "DD-PBE0": 7.09, "r²SCAN": 6.36, "PBEsol": 5.51}, "axial_b_MHz": {"HSE06": -0.38, "DD-PBE0": -0.39, "r²SCAN": -0.43, "PBEsol": -0.49}, "principal_values_in_HSE06_MHz": [8.47, 8.01, 7.11], "axis_of_b_in_HSE06": "0.57 0.60 0.57", "quadrupole_coupling_eQVzz/h_MHz": {"HSE06": 52.7, "DD-PBE0": 52.3, "r²SCAN": 50.8, "PBEsol": 49.1}, "η_in_HSE06": 0.8}], "agreement_between_methods": {"about": "Each is against HSE06. The overlap is 1 − Σ|s − s′|/Σ(|s| + |s′|) over all atoms, and is 1 where their spins are the same. The counts and the mean are over the shells above that have a principal value of 5 MHz or more in HSE06, and the mean is of the changes' sizes, in the principal value whose axis lies nearest to that of HSE06's largest. DD-PBE0 has nearly HSE06's share of exact exchange in this host, so their agreement is little test.", "DD-PBE0": {"overlap_of_the_atoms'_spins": 0.98, "shells_with_the_same_sign_of_a": "7 of 7", "same_strongest_shell": true, "mean_change_in_the_largest_principal_value_percent": 6}, "r²SCAN": {"overlap_of_the_atoms'_spins": 0.94, "shells_with_the_same_sign_of_a": "7 of 7", "same_strongest_shell": true, "mean_change_in_the_largest_principal_value_percent": 15}, "PBEsol": {"overlap_of_the_atoms'_spins": 0.81, "shells_with_the_same_sign_of_a": "7 of 7", "same_strongest_shell": true, "mean_change_in_the_largest_principal_value_percent": 24}}, "host_crystal": {"space_group": "P2_1/c", "primitive_cell_Å": ["5.1534 0.0000 -0.0098", "0.0000 5.2249 0.0000", "-0.8617 0.0000 5.2606"], "supercell_matrix": [[-1, -2, -1], [1, -2, 1], [-2, 1, 1]], "nearest_image_Å": 12.5}, "run_times": ["a rough start in PBEsol or PBEsol+U, an HSE06 relaxation, and the couplings in HSE06 and then in the three other methods, in VASP (144 atoms): 6,022 s on 16 vCPUs (AMD EPYC)."]}